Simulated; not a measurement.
{"material": "amorphous SiO₂/largely crystalline HfO₂ with an oxide layer of 75% La and 25% Al", "family": "dipole layers between amorphous silica and largely crystalline hafnia", "design": {"dopant": "La", "codopant": "Al", "share": 25}, "added_cations_1e14_per_cm2": {"Al": 1.81, "La": 5.44}, "method": "Learned potentials made this structure. NEP89 quenched the two films, and PET-MAD relaxed them, and then, with every mass set to 25 u, melted the middle of the stack at 5000 K, held it at 3200 K for 4.5 ps, cooled it to 1400 K in 9 ps and then to 100 K, and relaxed it. r²SCAN at 500 eV (PAW, Γ point, dipole correction) then relaxed it for up to 12 steps, towards 0.12 eV/Å. Atoms tagged 0 stayed where the potentials put them, and those tagged 2 moved as one body. The undoped stacks' and crystalline oxides' values were calculated beforehand in the DFT code, with the same PAW files. A threshold shift is the vacuum step of a blank, which is the same stack with a layer of HfO₂, less this stack's.", "check_against_measurements": "This method missed its check: for six elements, differences between mean shifts were 0.32 V off, where 0.25 was allowed and predicting no change gives 0.44. That supports a large change's direction, and not its size. The other quantities are unchecked. Measured with Al alone, in other stacks: +40 mV for each 10¹⁴/cm² (Suarez-Segovia et al., IEEE Electron Device Letters), and +0.12 V for 0.56 nm of its oxide (Zheng et al., IEEE Transactions on Electron Devices, 2022).", "limits": "There is no silicon channel, gate metal or fixed charge, and the layer was put at the interface by hand. The potentials have no explicit long-range electrostatics. PET-MAD's energies favour large dipoles more than r²SCAN's do, so it probably exaggerates differences between layers. The slab's free faces can set its gap. The melt's height is fixed by an assumed volume for each oxide, which the added thickness mostly repeats.", "note": "This is one small glass. Its step scatters from glass to glass by 0.6 to 1.2 V, depending on the layer, so only the mean of many is a prediction. A state's shares are as the DFT code divides it among the atoms, and another division would give other shares.", "zero_of_the_shifts": "The blank only adds HfO₂ to HfO₂, which should shift nothing, yet its vacuum step lies 0.26 ± 0.05 V from that of the stack with no layer, for an unknown cause. So the zero of these shifts is unsure by about that much, and those from the blank were mostly more negative than the measured ones.", "threshold_shift_of_all_cells_V": {"mean": -0.486, "standard_error": 0.073, "cells": 128, "mean_from_the_stack_with_no_layer": -0.221}, "r2SCAN": {"vacuum_step_hafnia_less_silica_eV": -0.83, "slab_gap_eV": 4.316, "highest_filled_state_shares": {"O": 0.95, "Si": 0.0, "Hf": 0.05, "La": 0.0, "Al": 0.0}, "lowest_empty_state_shares": {"O": 0.56, "Si": 0.03, "Hf": 0.25, "La": 0.15, "Al": 0.01}, "threshold_shift_V": -0.341, "largest_force_left_eV_per_angstrom": 0.199, "dopants": {"Al": {"effective_coordination_number": 3.96, "oxygen_bond_angstrom": 1.764, "share_of_its_oxygens_on_Si": 0.0, "share_of_its_oxygens_on_Hf": 0.71}, "La": {"effective_coordination_number": 5.61, "oxygen_bond_angstrom": 2.423, "share_of_its_oxygens_on_Si": 0.4, "share_of_its_oxygens_on_Hf": 0.48}}, "Si_O_Si_bridges": 43, "oxygens_on_one_Si": 9, "O_O_bonds": 0}, "structure_from_the_learned_potentials": {"cell_angstrom": [10.5, 10.5, 29.0], "elements": "O O O O O Si Si O O O O O O O Si O O Si O O O Si Si Si Si O O Si O O O Si O Si O O O O O O O Si O O O Si O Si O O Si Si O O Si O Si O O Si Si O O O Si O Si O O Si O Si Hf Hf Hf Hf Hf O O O O Hf O O Hf O Hf Hf Hf O O O O Hf O Hf O O O O O O O O O O O O O O O Hf Hf O Hf O Hf O O O Hf O Hf O O O O Hf O Hf O Hf Hf Hf O O O O O O O O O Hf O La O O O O La O O O Al La O O Al O La O La La", "tags": "11101111001111100001111010001011000001101101100001000001001011000110000121212121212221212211122211122221221121121221221211112211111121221221221111111111111111111111", "positions_angstrom": [[9.664, 9.821, 17.765], [2.399, 7.943, 10.543], [2.161, 4.515, 9.916], [6.349, 4.383, 5.632], [6.801, 8.866, 9.272], [4.739, 5.516, 12.274], [1.449, 3.816, 11.208], [5.056, 5.326, 10.713], [3.03, 7.819, 5.985], [0.044, 4.913, 8.363], [0.105, 0.309, 9.74], [3.136, 8.7, 13.179], [7.907, 0.496, 10.305], [3.305, 6.209, 12.357], [2.502, 7.618, 12.186], [4.617, 9.996, 6.153], [5.6, 1.878, 5.639], [1.66, 4.864, 8.419], [2.139, 3.711, 7.387], [2.283, 3.754, 12.571], [7.767, 8.692, 11.859], [3.216, 1.319, 10.861], [2.522, 9.022, 9.348], [7.954, 4.515, 5.897], [6.497, 5.043, 10.011], [3.749, 8.804, 8.334], [10.024, 2.492, 7.318], [2.183, 3.877, 5.766], [6.468, 3.427, 9.581], [4.959, 3.397, 7.712], [3.405, 3.028, 14.826], [8.404, 1.997, 10.845], [3.728, 3.622, 5.336], [8.817, 10.15, 6.033], [9.662, 0.844, 5.301], [1.021, 2.878, 5.171], [1.15, 9.013, 8.331], [3.641, 1.539, 12.431], [6.545, 6.223, 8.894], [2.187, 6.271, 7.824], [9.028, 2.923, 9.617], [3.546, 2.989, 13.231], [5.723, 0.973, 8.111], [9.294, 8.64, 9.829], [2.886, 10.426, 10.147], [6.803, 7.678, 8.184], [1.872, 5.429, 5.357], [10.202, 9.527, 8.815], [5.679, 7.827, 7.015], [1.654, 2.09, 10.797], [5.149, 3.364, 6.084], [10.038, 2.383, 5.69], [9.385, 9.998, 7.534], [8.171, 4.303, 7.512], [5.798, 0.552, 6.529], [4.245, 2.135, 9.962], [9.48, 3.697, 8.26], [8.848, 3.365, 5.15], [9.729, 1.712, 11.775], [4.233, 8.568, 6.82], [7.858, 9.371, 10.419], [0.026, 4.408, 11.429], [7.244, 10.468, 6.15], [8.555, 5.945, 5.38], [9.135, 7.288, 6.1], [7.682, 5.237, 11.075], [5.411, 2.416, 8.876], [8.223, 7.359, 7.458], [0.26, 7.228, 6.277], [1.817, 6.752, 6.313], [8.934, 8.699, 5.298], [0.449, 0.862, 11.209], [0.913, 1.318, 23.413], [4.652, 4.937, 19.544], [3.508, 3.068, 22.328], [10.248, 2.463, 16.023], [8.756, 6.568, 22.305], [6.786, 1.92, 19.152], [2.391, 4.817, 22.033], [7.305, 6.212, 15.997], [7.636, 4.819, 22.02], [2.46, 2.517, 18.764], [4.878, 3.072, 23.802], [7.32, 10.062, 23.838], [6.172, 1.316, 23.424], [1.464, 2.904, 17.083], [3.508, 6.57, 22.326], [9.928, 1.476, 19.65], [8.754, 10.068, 22.304], [2.065, 3.066, 23.849], [5.883, 6.171, 13.178], [0.771, 5.831, 18.402], [2.018, 6.274, 16.045], [6.173, 4.818, 23.422], [10.123, 3.068, 23.78], [0.917, 4.815, 23.415], [4.037, 8.009, 17.856], [5.911, 9.822, 18.839], [1.08, 8.452, 19.102], [4.918, 1.324, 21.843], [4.918, 8.318, 21.842], [7.322, 6.568, 23.836], [2.063, 6.568, 23.842], [8.604, 7.65, 17.902], [7.637, 8.317, 22.017], [10.165, 1.321, 21.823], [9.286, 2.062, 17.759], [6.069, 4.395, 18.119], [10.166, 8.322, 21.825], [1.182, 0.839, 18.698], [0.892, 3.139, 19.84], [6.174, 8.315, 23.42], [7.334, 2.835, 17.507], [7.321, 3.069, 23.838], [0.917, 8.319, 23.413], [3.316, 4.416, 18.006], [3.506, 10.071, 22.325], [4.877, 10.071, 23.797], [9.063, 6.527, 20.188], [2.062, 10.069, 23.846], [2.433, 4.325, 16.069], [8.77, 4.73, 17.991], [5.162, 1.036, 19.754], [3.796, 9.998, 20.292], [10.124, 6.569, 23.779], [4.877, 6.57, 23.801], [9.042, 10.181, 20.221], [7.306, 6.079, 17.95], [6.292, 1.701, 16.339], [2.149, 7.334, 17.821], [4.815, 3.951, 12.885], [10.097, 4.799, 19.638], [8.754, 3.069, 22.305], [4.81, 8.314, 19.653], [2.39, 1.32, 22.03], [10.165, 4.816, 21.827], [8.916, 3.126, 20.227], [2.392, 8.322, 22.032], [4.916, 4.823, 21.842], [3.942, 3.04, 20.178], [10.121, 10.074, 23.779], [7.636, 1.317, 22.027], [1.803, 8.998, 16.628], [9.716, 8.4, 19.534], [3.982, 1.29, 18.159], [5.145, 10.349, 16.607], [8.5, 3.322, 15.52], [1.044, 10.424, 12.298], [8.802, 6.036, 13.593], [0.443, 0.636, 15.745], [9.805, 5.931, 15.764], [9.495, 8.27, 15.261], [3.527, 6.545, 20.089], [7.052, 9.278, 15.97], [8.625, 8.946, 16.662], [7.248, 7.806, 14.059], [0.952, 7.372, 12.656], [6.031, 6.618, 19.454], [0.803, 10.252, 17.339], [0.63, 4.099, 15.14], [9.603, 6.5, 11.452], [7.372, 2.544, 11.915], [1.109, 9.227, 14.275], [7.382, 4.112, 13.465]]}, "structure_after_r2SCAN": {"cell_angstrom": [10.5, 10.5, 29.0], "elements": "O O O O O Si Si O O O O O O O Si O O Si O O O Si Si Si Si O O Si O O O Si O Si O O O O O O O Si O O O Si O Si O O Si Si O O Si O Si O O Si Si O O O Si O Si O O Si O Si Hf Hf Hf Hf Hf O O O O Hf O O Hf O Hf Hf Hf O O O O Hf O Hf O O O O O O O O O O O O O O O Hf Hf O Hf O Hf O O O Hf O Hf O O O O Hf O Hf O Hf Hf Hf O O O O O O O O O Hf O La O O O O La O O O Al La O O Al O La O La La", "tags": "11101111001111100001111010001011000001101101100001000001001011000110000121212121212221212211122211122221221121121221221211112211111121221221221111111111111111111111", "positions_angstrom": [[9.728, 10.228, 17.496], [2.348, 7.871, 10.461], [2.203, 4.513, 9.893], [6.349, 4.383, 5.632], [6.798, 8.894, 9.234], [4.633, 5.532, 12.182], [1.415, 3.838, 11.152], [4.992, 5.435, 10.624], [3.03, 7.819, 5.985], [0.044, 4.913, 8.363], [0.074, 0.348, 9.685], [3.147, 8.647, 13.008], [7.879, 0.526, 10.313], [3.145, 6.11, 12.28], [2.425, 7.563, 12.096], [4.617, 9.996, 6.153], [5.6, 1.878, 5.639], [1.66, 4.864, 8.419], [2.139, 3.711, 7.387], [2.197, 3.681, 12.529], [7.678, 8.699, 11.817], [3.161, 1.303, 10.816], [2.511, 9.004, 9.33], [7.954, 4.515, 5.897], [6.444, 5.058, 9.997], [3.749, 8.804, 8.334], [10.024, 2.492, 7.318], [2.183, 3.877, 5.766], [6.417, 3.433, 9.607], [4.959, 3.397, 7.712], [3.428, 3.085, 14.732], [8.375, 2.031, 10.862], [3.728, 3.622, 5.336], [8.817, 10.15, 6.033], [9.662, 0.844, 5.301], [1.021, 2.878, 5.171], [1.15, 9.013, 8.331], [3.608, 1.513, 12.382], [6.561, 6.221, 8.87], [2.187, 6.271, 7.824], [8.991, 2.936, 9.608], [3.509, 2.981, 13.138], [5.723, 0.973, 8.111], [9.278, 8.671, 9.838], [2.864, 10.398, 10.123], [6.803, 7.678, 8.184], [1.872, 5.429, 5.357], [10.202, 9.527, 8.815], [5.679, 7.827, 7.015], [1.624, 2.11, 10.703], [5.149, 3.364, 6.084], [10.038, 2.383, 5.69], [9.385, 9.998, 7.534], [8.171, 4.303, 7.512], [5.798, 0.552, 6.529], [4.199, 2.113, 9.925], [9.48, 3.697, 8.26], [8.848, 3.365, 5.15], [9.728, 1.748, 11.752], [4.233, 8.568, 6.82], [7.829, 9.404, 10.402], [0.012, 4.487, 11.318], [7.244, 10.468, 6.15], [8.555, 5.945, 5.38], [9.135, 7.288, 6.1], [7.595, 5.233, 11.088], [5.388, 2.41, 8.88], [8.223, 7.359, 7.458], [0.26, 7.228, 6.277], [1.817, 6.752, 6.313], [8.934, 8.699, 5.298], [0.431, 0.909, 11.142], [0.772, 1.674, 23.061], [4.594, 5.324, 19.258], [3.367, 3.424, 21.976], [10.403, 2.766, 15.673], [8.615, 6.924, 21.953], [6.598, 2.031, 18.198], [2.25, 5.173, 21.68], [7.176, 6.575, 15.986], [7.496, 5.175, 21.668], [2.41, 2.895, 18.486], [4.738, 3.428, 23.449], [7.18, 10.418, 23.486], [6.032, 1.672, 23.072], [1.413, 3.387, 16.841], [3.368, 6.926, 21.973], [9.87, 1.789, 19.276], [8.613, 10.424, 21.952], [1.924, 3.422, 23.497], [5.685, 6.206, 13.173], [0.733, 6.128, 18.193], [1.942, 6.588, 15.802], [6.032, 5.174, 23.069], [9.982, 3.424, 23.428], [0.776, 5.172, 23.063], [4.046, 8.136, 17.556], [5.868, 10.136, 18.593], [1.051, 8.751, 18.88], [4.777, 1.68, 21.49], [4.778, 8.674, 21.489], [7.181, 6.924, 23.484], [1.923, 6.924, 23.49], [8.527, 8.139, 17.651], [7.496, 8.673, 21.665], [10.024, 1.677, 21.471], [9.324, 2.438, 17.387], [6.181, 4.772, 18.094], [10.025, 8.678, 21.473], [1.193, 1.205, 18.427], [0.798, 3.454, 19.564], [6.034, 8.672, 23.068], [7.482, 3.45, 17.124], [7.18, 3.425, 23.486], [0.776, 8.675, 23.06], [3.341, 4.787, 17.682], [3.365, 10.427, 21.972], [4.736, 10.427, 23.444], [8.886, 6.855, 19.802], [1.922, 10.425, 23.493], [2.485, 4.675, 15.74], [8.789, 5.128, 17.698], [5.092, 1.346, 19.401], [3.701, 10.402, 19.922], [9.983, 6.925, 23.427], [4.736, 6.926, 23.449], [8.933, 10.542, 19.883], [7.345, 6.54, 17.952], [6.379, 2.785, 15.6], [2.146, 7.574, 17.634], [4.734, 3.939, 12.679], [10.046, 5.098, 19.349], [8.614, 3.425, 21.953], [4.722, 8.681, 19.306], [2.249, 1.676, 21.678], [10.025, 5.172, 21.475], [8.745, 3.412, 19.823], [2.252, 8.678, 21.679], [4.775, 5.179, 21.49], [3.888, 3.397, 19.853], [9.98, 10.43, 23.426], [7.496, 1.674, 21.674], [1.827, 9.258, 16.476], [9.686, 8.773, 19.248], [3.886, 1.644, 17.836], [5.554, 11.309, 16.286], [8.73, 3.834, 15.306], [1.07, 10.477, 12.204], [8.606, 6.22, 13.535], [0.608, 0.927, 15.486], [9.801, 6.165, 15.549], [9.515, 8.511, 15.059], [3.372, 6.896, 19.764], [7.182, 9.849, 15.642], [8.693, 9.354, 16.37], [7.034, 7.942, 14.03], [0.882, 7.399, 12.603], [5.946, 7.016, 19.329], [0.895, 10.581, 17.095], [0.769, 4.38, 14.755], [9.471, 6.562, 11.459], [7.354, 2.542, 11.956], [1.211, 9.296, 14.182], [7.212, 4.158, 13.498]]}, "run_times": ["melt and quench of 2 cells with the learned potential PET-MAD, 64 runs (164 atoms): 2,437 to 4,564 s each on 4 vCPUs (AMD EPYC, Intel Xeon).", "r²SCAN relaxation, 128 runs (164 atoms): 139 to 1,220 s each on 16 vCPUs (AMD EPYC, Intel Xeon).", "HSE06 single point, 4 runs (164 atoms): 522 to 1,167 s each on 16 vCPUs (AMD EPYC, Intel Xeon)."]}